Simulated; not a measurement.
{"formula": "MgSc2SnO6", "space_group": "R3", "property": "relaxed structure and formation energy", "method": {"name": "r²SCAN", "program": "dft", "known_error": "On oxides and halides in our tests, it missed measured formation enthalpies by 0.07 eV per atom and volumes by 1% on average. Its competing phases and elements may have used any of our builds. Put on one zero, their energies agreed within 0.13 meV per atom in nine of ten, but about one magnetic run in fifty ended in another state."}, "notes": ["A learned potential took the relaxation's first steps, and DFT finished it. No distortion of lower symmetry was looked for, except any that an order of spins or orbitals brings, so the crystal may be unstable against one.", "The values with spin–orbit coupling rest on a further run, with no atom moved. All the others leave it out.", "The hull is built from a list of measured and predicted phases of these elements, in the same method. Most of those were relaxed by a learned potential and then loosely by DFT, which in a few left the potential's cell as it was.", "In our tests the cohesive energies of 22 transition metals missed by 0.4 eV per atom on average, and a compound carries its elements' errors in proportion.", "A label such as Sc1 counts that element's sites, in the structure's order.", "Our list of phases has no other structure of this formula, so none was compared.", "The gap in r²SCAN is typically 20 to 30% too narrow, by our tests."], "values": {"formation_energy_eV_per_atom": -3.047, "energy_above_hull_meV_per_atom": 41, "cohesive_energy_eV_per_atom": 6.05, "band_gap_eV": 4.55, "gap_is_direct": true, "least_direct_gap_eV": 4.55, "density_g_per_cm3": 4.75, "volume_Å3_per_atom": 11.49, "magnetic_order": "none", "formation_energy_with_spin_orbit_eV_per_atom": -3.045, "band_gap_with_spin_orbit_eV": 4.55, "least_direct_gap_with_spin_orbit_eV": 4.55, "dimensions_of_bonding": 3, "is_polar": true, "nearest_neighbours_Å": {"Sn–O": 2.04, "Sc–O": 2.05, "Mg–O": 2.06}, "neighbours": {"Mg": "6 O (3 at 2.06 and 3 at 2.19 Å) [MgO₆ octahedron, angles 79 to 103°]", "Sc1": "6 O (3 at 2.05 and 3 at 2.21 Å) [ScO₆ octahedron, angles 78 to 105°]", "Sc2": "6 O (3 at 2.07 and 3 at 2.19 Å) [ScO₆ octahedron, angles 77 to 104°]", "Sn": "6 O (3 at 2.04 and 3 at 2.13 Å) [SnO₆ octahedron, angles 80 to 101°]", "O1": "2 Sc at 2.05 and 2.19 Å, 1 Mg at 2.06 Å and 1 Sn at 2.13 Å", "O2": "1 Sn at 2.04 Å, 2 Sc at 2.07 and 2.21 Å and 1 Mg at 2.19 Å"}, "shortest_distances_of_other_pairs_Å": {"Sc–Sn": 2.96, "Mg–Sc": 3.02, "Mg–Sn": 3.83, "Sc–Sc": 3.86}, "lowest_mixture_of_other_formulas": [{"formula": "Sc2O3", "space_group": "Ia-3", "share_of_atoms": 0.5, "formation_energy_eV_per_atom": -3.857, "structure_is_from": "the Materials Project"}, {"formula": "Mg2SnO4", "space_group": "P4_122", "share_of_atoms": 0.35, "formation_energy_eV_per_atom": -2.511, "structure_is_from": "Alexandria"}, {"formula": "SnO2", "space_group": "P4_2/mnm", "share_of_atoms": 0.15, "formation_energy_eV_per_atom": -1.869, "structure_is_from": "the Materials Project"}], "energy_above_that_mixture_meV_per_atom": 41}, "structure": {"cell": {"a": 5.295, "c": 14.203}, "sites": [["Mg", "3a", 0, 0, 0], ["Sc", "3a", 0, 0, 0.2128], ["Sc", "3a", 0, 0, 0.7119], ["Sn", "3a", 0, 0, 0.5037], ["O", "9b", 0.0024, 0.704, 0.6043], ["O", "9b", 0.009, 0.3074, 0.1055]], "relaxed_in": "r²SCAN", "before_relaxation": {"source": "a calculated one from the Alexandria database", "space_group": "R3", "cell": {"a": 5.348, "c": 14.37}, "sites": [["Mg", "3a", 0, 0, 0], ["Sc", "3a", 0, 0, 0.2133], ["Sc", "3a", 0, 0, 0.712], ["Sn", "3a", 0, 0, 0.5038], ["O", "9b", 0.0001, 0.7024, 0.6051], ["O", "9b", 0.0067, 0.3059, 0.1058]]}}, "notes_on_the_results": {"notes": ["Through its 6 O, Mg shares a face with 1 Sc, edges with 3 Sc, and corners with 3 Sc and 6 Sn. Through its 6 O, Sc1 shares a face with 1 Mg, edges with 3 Sn, and corners with 3 Mg and 6 Sc (Sc–O–Sc 129 to 131°). Through its 6 O, Sc2 shares a face with 1 Sn, edges with 3 Mg, and corners with 6 Sc (Sc–O–Sc 129 to 131°) and 3 Sn. Through its 6 O, Sn shares a face with 1 Sc, edges with 3 Sc, and corners with 6 Mg and 3 Sc.", "The formation energy is relative to hcp Mg, hcp Sc (ferromagnetic in r²SCAN, unlike the real metal; the moments lower that metal by about 40 meV per Sc atom), grey Sn and O₂ molecules.", "No moments survive from a start with parallel spins.", "The band gap is direct, at Γ. The valence bands are as high at a point near k = (0, 0.04, 0.48), to within 0.01 eV. Here k is in the reciprocal axes of the conventional cell."]}, "run_times": {"relaxation_and_ground_state": ["The learned potential PET-MAD, first guess at the structure, which DFT may not use (10 atoms): 16 s on 4 vCPUs (AMD EPYC).", "r²SCAN single point, 3 runs (10 atoms): from 7 s (4×4×4 k-mesh) to 15 s (7×7×7 k-mesh) on 4 vCPUs (AMD EPYC), summing to 32 s.", "r²SCAN relaxation (10 atoms, 98 k-points, 5 steps): 14 s on 4 vCPUs (AMD EPYC).", "r²SCAN single point with band energies, 3 runs (10 atoms, 98 k-points): from 9 s (bands at 15 k-points) to 15 s (bands at 91 k-points) on 4 vCPUs (AMD EPYC), summing to 34 s.", "r²SCAN+SOC single point with band energies (10 atoms, 4×4×4 k-mesh, bands at 10 k-points): 17 s on 4 vCPUs (AMD EPYC).", "Together these used 7.5 vCPU-minutes."]}}